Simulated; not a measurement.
{"formula": "C17H16Br2N2", "space_group": "P2_1", "property": "band gap", "method": {"name": "HSE06, without phonons or spin–orbit coupling, but for the values that name the coupling", "program": "dft", "known_error": "In our tests on crystals of molecules or rare-gas atoms, HSE06's gap was 2 to 4.6 eV narrower than our G₀W₀'s and 3.8 narrower than one measured band gap, though 0.3 above one edge of absorption."}, "notes": ["Coordinates of k are in the reciprocal axes of the conventional cell."], "values": {"band_gap_eV": 4.31, "gap_type": "direct", "valence_top_at": "Γ", "conduction_bottom_at": "Γ", "least_direct_gap_eV": 4.31, "band_gap_with_spin_orbit_eV": 4.3}, "structure": {"cell": {"a": 7.613, "b": 8.228, "c": 11.872, "beta": 96.67}, "sites": [["C", "2a", 0.0325, 0, 0.4385], ["C", "2a", 0.0078, 0.4632, 0.4531], ["C", "2a", 0.0414, 0.5259, 0.7723], ["C", "2a", 0.0886, 0.4748, 0.6571], ["C", "2a", 0.1262, 0.9804, 0.649], ["C", "2a", 0.1756, 0.4011, 0.4422], ["C", "2a", 0.2534, 0.4031, 0.6468], ["C", "2a", 0.2738, 0.7987, 0.9036], ["C", "2a", 0.2795, 0.3589, 0.8455], ["C", "2a", 0.2935, 0.3688, 0.5372], ["C", "2a", 0.3118, 0.6459, 0.8606], ["C", "2a", 0.3415, 0.5591, 0.1623], ["C", "2a", 0.3863, 0.9303, 0.8996], ["C", "2a", 0.4119, 0.2606, 0.185], ["C", "2a", 0.4549, 0.414, 0.1474], ["C", "2a", 0.4743, 0.6288, 0.8167], ["C", "2a", 0.4767, 0.9688, 0.2336], ["H", "2a", -0.0059, 0.6513, 0.768], ["H", "2a", 0.0637, 0.0125, 0.7243], ["H", "2a", 0.0664, 0.9505, 0.2029], ["H", "2a", 0.1612, 0.0513, 0.4284], ["H", "2a", 0.1958, 0.8652, 0.6671], ["H", "2a", 0.2263, 0.0713, 0.6366], ["H", "2a", 0.1788, 0.2637, 0.8381], ["H", "2a", 0.2128, 0.3738, 0.359], ["H", "2a", 0.202, 0.5269, 0.1571], ["H", "2a", 0.2879, 0.2431, 0.2201], ["H", "2a", 0.3567, 0.6503, 0.0975], ["H", "2a", 0.3498, 0.0463, 0.9331], ["H", "2a", 0.3764, 0.3348, 0.9187], ["H", "2a", 0.3757, 0.9068, 0.1756], ["H", "2a", 0.3814, 0.6152, 0.2449], ["H", "2a", 0.42, 0.9907, 0.3126], ["N", "2a", 0.1918, 0.5137, 0.8615], ["N", "2a", 0.3706, 0.3603, 0.7442], ["Br", "2a", 0.0597, 0.8353, 0.9681], ["Br", "2a", 0.4902, 0.7626, 0.4839]], "relaxed_in": "r²SCAN+rVV10", "starting_structure": "a measured one from the Crystallography Open Database"}, "ground_state": {"method": "r²SCAN+rVV10", "program": "dft", "energy_above_hull_meV_per_atom": 253, "band_gap_eV": 3.42, "magnetic_order": "none"}, "notes_on_the_results": {"notes": ["The valence bands are as high at the zone-boundary point k = (0, 0, 0.5), to within 0.01 eV.", "The gap with spin–orbit coupling is HSE06's, less the 0.01 eV that the coupling takes from the gap in r²SCAN on this structure."]}, "run_times": {"this_property": ["HSE06 single point with band energies (74 atoms, 8 k-points, bands at 5 k-points): 64 s on 32 vCPUs (Intel Xeon).", "r²SCAN single point, 2 runs (74 atoms): 13 s (12 k-points) and 33 s (60 k-points) on 16 vCPUs (AMD EPYC).", "r²SCAN single point with band energies, 3 runs (74 atoms, 12 k-points): from 18 s (bands at 10 k-points) to 41 s (bands at 55 k-points) on 16 vCPUs (AMD EPYC), summing to 90 s.", "r²SCAN+SOC single point with band energies (74 atoms, 12 k-points, with a search for the band edges over many further k-points): 3.2 min on 16 vCPUs (AMD EPYC).", "Together these used 2.0 vCPU-hours.", "Of these, the runs added for a study of the band edges with spin–orbit coupling (methods run: r²SCAN, r²SCAN+SOC) used 88 vCPU-minutes.", "A calculation may also rest on runs that weren't added for it."]}}